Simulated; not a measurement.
{"formula": "NdOs4Sb12", "space_group": "Im-3", "property": "barrier to an atom's migration", "of": {"atom": "Nd", "mechanism": "vacancy", "path": "the easiest"}, "method": {"name": "r²SCAN in a supercell, on paths from nudged elastic bands in the learned potential PET-OMat", "program": "Our DFT code, with UPET 0.3.1 and ASE 3.30 for the paths", "known_error": ""}, "notes": ["The barrier is the least energy, above the lowest form of one isolated vacancy, at which the hops that were found join into an endless path. The energy to make the vacancy, its binding to other defects, and zero-point motion are left out.", "The supercell has 68 atoms and repeats every 13.2 Å, with the crystal's lattice held. The vacancy is neutral, since the crystal is a metal.", "The potential's own figures and the size corrections come from structures that the learned potential PET-OMat relaxed and DFT didn't. The potential was trained on PBE.", "Each energy has its own size correction, for the strain between the defect and its periodic copies, which the potential finds in a cell of 272 atoms.", "The search follows a limited number of forms and hops, and can miss a lower path.", "Fixed settings of the search for hops, unless a run says otherwise: BFGS relaxes the defect's forms to 0.015 eV/Å or for 150 steps, whichever comes first. Each hop is first relaxed halfway along, in up to 5 of the roomiest ways past the atoms in between. Only hops that may bear on a barrier, and a few more, get a band, by one of those ways. Another way gets one only if its middle lies below that band's top, so a lower way can be missed. A band starts with 5 to 9 images between its ends, and has springs of 1 eV/Å² and the improved tangent. FIRE moves it to 0.3 eV/Å or for 25 steps, and then, with its top image climbing and looser limits for the others, to 0.04 eV/Å or for 80 steps. A band that passes a resting place is split there. A top image that hasn't settled is then moved on its own, by BFGS. A hop is given up if its ends relax to other places, if over 0.12 eV/Å is left on its top image, or if an atom jumps over 2.2 Å between images. In a larger cell BFGS relaxes each form and saddle to 0.01 eV/Å or for 110 steps, with a saddle kept from moving along its unstable mode, or along its band if none is found. It counts as lost there if its fastest atom's distance to one of its 4 nearest neighbours changes by over 0.3 Å. Any band still running 120 minutes into the search is stopped, and so is any relaxation at 180 minutes.", "Fixed settings of the denser bands in PET-OMat: up to 12 hops that still have no saddle, and may decide the easiest path or the barrier that was asked for, get such bands from two starts, and keep the lower. Those have 7 to 35 images between their ends, whatever number the run has set, and springs of 5 eV/Å². FIRE moves them whole for up to 250 steps, and only then do their top images climb, by BFGS. They are given up 220 minutes into the search, and in this potential the search's other two limits on time are 180 minutes longer than usual.", "Fixed settings of DFT's correction of a hop: it takes up to 10 quasi-Newton steps, which start from the potential's force constants and move no atom over 0.2 Å. They end once the next is predicted to change the energy by under 0.02 eV, or 0.06 after the last that is allowed, and that change is added. A saddle whose first forces reach 0.15 eV/Å (rms) is also tested by a step off it, if any step is left.", "The values leave out spin–orbit coupling.", "The remaining notes are on the crystal's structure and ground state.", "Nd is calculated as trivalent, with its 4f electrons held in the core, so their moment and levels are left out. Its PAW file is pslibrary's, regenerated with an added f projector that was set by agreement with VASP.", "The ground state's values with spin–orbit coupling are our DFT code's without it, plus the changes that VASP finds in r²SCAN, since our DFT code can't add it with our PAW files that hold 4f electrons in the core."], "caution": "Some of these results are doubtful; see the notes after them.", "values": {"barrier_eV": 3.62, "path_crosses_the_crystal": "in all three directions", "hops_calculated_in_DFT": [{"between": "two Nd sites", "length_Å": 9.36, "direction": "along ⟨100⟩", "saddle_above_the_lowest_form_eV": 3.62}], "neighbours_of_the_moving_atom": {"at_the_limiting_saddle": "7 Sb at 2.90 to 3.28 Å and 2 Os at 3.01 Å", "nearest_other_atom_there": "Os at 4.32 Å", "nearest_Sb_when_it_is_on_its_lattice_site": "12 at 3.50 Å"}, "size_correction_in_the_barrier_eV": -0.25, "by_the_learned_potential_alone": {"barrier_eV": 4.4, "energies_along_the_limiting_hop_without_size_correction_eV": [0.0, 0.0, 0.0, 0.01, -0.01, 0.0, 0.0, 0.01, 0.01, 0.01, 0.9, 2.39, 3.82, 4.64, 4.48, 3.34, 2.07, 2.31, 2.48, 2.96, 2.78, 1.97, 1.76, 2.47, 2.98, 2.75, 2.24, 2.04, 2.7, 4.21, 4.65, 4.2, 2.74, 1.03, 0.02, 0.01, 0.0], "limiting_hop_bows_by_Å": 2.1}}, "structure": {"cell": {"a": 9.362}, "sites": [["Nd", "2a", 0, 0, 0], ["Os", "8c", 0.25, 0.25, 0.25], ["Sb", "24g", 0, 0.1565, 0.3396]], "relaxed_in": "r²SCAN", "starting_structure": "a calculated one from the Materials Project"}, "ground_state": {"method": "r²SCAN", "program": "our DFT code", "energy_above_hull_meV_per_atom": 0, "magnetic_order_without_4f_moments": "none"}, "notes_on_the_results": {"notes": ["In PET-OMat the perfect supercell is slightly unstable: relaxed from small random shifts, its atoms end up to 0.39 Å from their sites, and its energy falls by 1.9 meV per atom, or 0.13 eV in all. The hops are those of the distorted supercell, with one of each kind standing for the rest.", "Only hops between Nd's own sites were tried, though in an alloy a path through another element's may be lower. As the potential relaxes it, the path of the 3.62 eV hop bows 2.1 Å, so there may be other ways between its ends, which weren't followed.", "In the potential, and before any correction for the cell's size, the limiting hop has a resting place on the way, 2.88 eV below the saddle.", "On the potential's vacancy and saddle, r²SCAN found forces of 0.10 eV/Å (rms). Relaxing them in r²SCAN moved atoms by up to 0.16 Å. That took 1 step for the vacancy and 1 step for the saddle.", "Of 2 candidate hops, the potential has a finished band for each. With no correction for the cell's size, it has the limiting hop's top at 4.65 eV. The lowest hop that this calculation left to the potential is one of 8.11 Å along ⟨111⟩, with its top at 6.08 eV by a path that bows 3.5 Å.", "The potential's own barrier is rough, as any over 3 eV is, since a potential learns few cells that are so squeezed.", "In the supercell the potential has 4.65 eV for the saddle that limits its own easiest path, and on the same structures, with no atom moved, a second potential, MACE-MPA-0, has 4.88 eV.", "The remaining notes are on the crystal's structure and ground state.", "The ground state's Fermi level lies about 0.6 eV below a gap of about 0.4 eV, with 1 hole between them for every 17 atoms."]}, "run_times": {"this_property": ["The learned potential PET-OMat, relaxations and nudged elastic bands for a vacancy's hops, then single points of the smaller cell in MACE-MPA-0 (67 atoms, at least 2 paths, minima and saddles relaxed again with 271 atoms): 59 min on 16 vCPUs (Intel Xeon).", "The learned potential PET-OMat, finite-difference Hessian to precondition DFT's steps, 2 runs (67 atoms): 52 to 53 s each on 4 vCPUs (AMD EPYC).", "Our DFT code, r²SCAN single point, 4 runs (67 atoms, 4×4×4 k-mesh): 3.2 to 3.5 min each on 16 vCPUs (AMD EPYC), summing to 13 min.", "Together these used 19 vCPU-hours."]}}